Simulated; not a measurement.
{"formula": "C11H16N2O5S", "space_group": "P-1", "property": "Bader charges", "method": {"name": "r²SCAN+rVV10, with Bader's analysis of the density", "program": "our DFT code", "known_error": "In our tests on over 100 crystals, our DFT code's and VASP's mean charges of an element differed by 0.01 e in the median, and by about 0.3 e at most, in perchlorates, where our DFT code's match a calculation with all the electrons."}, "notes": ["Sites are numbered by element in the order of the structure's list, and are given only where an element's atoms differ by 0.05 e or more.", "A Bader charge is not an oxidation state: in a salt it's usually smaller, and in an alloy it also counts how the atoms share the space.", "Our own script averages the atoms' charges, and gives any maximum of the density on a bond between two like atoms of a non-metal or metalloid to those atoms.", "The remaining notes are on the crystal's structure and ground state.", "In a crystal of molecules, the gap in r²SCAN+rVV10 was typically 35 to 45% narrower than by G₀W₀ in our tests."], "values": {"mean_charges_e": {"C": 0.2, "H": 0.14, "O": -0.96, "N": -0.5, "S": 1.28}, "charges_of_unlike_sites_e": {"C1": -0.21, "C2": -0.05, "C3": 1.5, "C4": -0.02, "C5": 0.42, "C6": 0.55, "C7": 0.01, "C8": 0.04, "C9": 0.01, "C10": 0.21, "C11": -0.22, "H1": 0.08, "H2": 0.1, "H3": 0.07, "H4": 0.08, "H5": 0.03, "H6": 0.06, "H7": 0.52, "H8": 0.09, "H9": 0.64, "H10": 0.16, "H11": 0.12, "H12": 0.06, "H13": 0.03, "H14": 0.09, "H15": 0.09, "H16": 0.09, "O1": -1.35, "O2": -1.26, "O3": -1.21, "O4": -0.49, "O5": -0.52, "N1": -1.36, "N2": 0.36}, "mean_basin_volumes_Å3": {"C": 9.3, "H": 5.5, "O": 16.4, "N": 10.0, "S": 17.4}}, "structure": {"cell": {"a": 7.03, "b": 10.074, "c": 10.265, "alpha": 66.03, "beta": 76.12, "gamma": 73}, "sites": [["C", "2i", 0.0307, 0.1888, 0.3525], ["C", "2i", 0.1954, 0.379, 0.7485], ["C", "2i", 0.2259, 0.2383, 0.8782], ["C", "2i", 0.2371, 0.8555, 0.9207], ["C", "2i", 0.2471, 0.9681, 0.964], ["C", "2i", 0.2442, 0.5914, 0.9639], ["C", "2i", 0.2553, 0.7083, 0.0154], ["C", "2i", 0.2736, 0.9324, 0.1059], ["C", "2i", 0.2791, 0.6719, 0.1573], ["C", "2i", 0.2866, 0.7855, 0.198], ["C", "2i", 0.4132, 0.1756, 0.3636], ["H", "2i", 0.0694, 0.2497, 0.2383], ["H", "2i", 0.0737, 0.069, 0.3763], ["H", "2i", 0.0675, 0.4588, 0.7783], ["H", "2i", 0.1287, 0.7768, 0.6124], ["H", "2i", 0.1001, 0.6239, 0.9233], ["H", "2i", 0.168, 0.3631, 0.6563], ["H", "2i", 0.2019, 0.1236, 0.7614], ["H", "2i", 0.2128, 0.8856, 0.8106], ["H", "2i", 0.2627, 0.378, 0.0357], ["H", "2i", 0.2813, 0.0159, 0.1432], ["H", "2i", 0.2893, 0.5592, 0.234], ["H", "2i", 0.3268, 0.4277, 0.7173], ["H", "2i", 0.3644, 0.5885, 0.8734], ["H", "2i", 0.4226, 0.2522, 0.2519], ["H", "2i", 0.4352, 0.0614, 0.3705], ["H", "2i", 0.4792, 0.8153, 0.5813], ["O", "2i", 0.1463, 0.1222, 0.6019], ["O", "2i", 0.2496, 0.2394, 0.9935], ["O", "2i", 0.262, 0.4515, 0.0767], ["O", "2i", 0.2869, 0.6266, 0.4357], ["O", "2i", 0.3524, 0.8421, 0.3773], ["N", "2i", 0.2256, 0.1123, 0.8609], ["N", "2i", 0.3098, 0.7487, 0.347], ["S", "2i", 0.1673, 0.2343, 0.4495]], "relaxed_in": "r²SCAN+rVV10", "starting_structure": "a measured one from the Crystallography Open Database"}, "ground_state": {"method": "r²SCAN+rVV10", "program": "our DFT code", "energy_above_hull_meV_per_atom": 276, "magnetic_order": "none"}, "notes_on_the_results": {"notes": ["The remaining notes are on the crystal's structure and ground state.", "Its volume ends 5% smaller than in the measured structure from which it began. The calculation leaves out thermal and zero-point expansion."]}, "run_times": {"this_property": ["Our DFT code, r²SCAN+rVV10 single point with Bader charges (70 atoms, 72 k-points): 71 s on 16 vCPUs (Intel Xeon)."]}}